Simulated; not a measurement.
{"formula": "HgSe", "space_group": "F-43m", "property": "dilute substitutional solute", "of": {"solute": "Fe"}, "method": {"name": "r²SCAN+rVV10 supercell, relaxed in a fixed cell and corrected for its strain", "program": "dft", "known_error": "In pure non-magnetic metals, plain r²SCAN missed 22 measured heats of solution by 0.13 eV on average and up to 0.5, 32 changes of volume by 0.6 Å³ and up to 3.8, with transition metals' the worst, and 18 bindings with a vacancy by 0.07 eV and up to 0.2, and all three heats at saturation were 0.3 to 0.7 eV too high; no compound was checked."}, "notes": ["One atom of Fe took the place of one of Hg or Se in a supercell of 54 atoms that repeats every 13.0 Å, and the atoms were relaxed in the fixed cell. Each of two unlike sites was calculated.", "The values leave out spin–orbit coupling.", "The remaining notes are on the crystal's structure and ground state.", "A real form can lie above another if it is made at high pressure or temperature. DFT can also misrank two forms, as r²SCAN puts rutile above anatase, and hcp Co above bcc."], "caution": "Some of these results are doubtful; see the notes after them.", "structure": {"cell": {"a": 6.145}, "sites": [["Hg", "4a", 0, 0, 0], ["Se", "4c", 0.25, 0.25, 0.25]], "relaxed_in": "r²SCAN+rVV10", "starting_structure": "a measured one from the Crystallography Open Database"}, "values": {"replaces": "Hg", "heat_of_solution_from_its_element_eV": -0.38, "chemical_potential_of_the_replaced_atom_for_that_heat_from_its_element_eV": -0.46, "heat_of_solution_at_saturation_eV": 0.39, "change_of_volume_Å3_per_solute_atom": -14.0, "solute_moment_μB": 3.4}, "ground_state": {"method": "r²SCAN+rVV10", "program": "dft", "energy_above_hull_meV_per_atom": 24, "magnetic_order": "none"}, "notes_on_the_results": {"notes": ["Those differ slightly, which adds to the error of any difference between the runs, and can by itself fail a check.", "Its heat of solution on Hg is −0.38 eV, counted from ferromagnetic bcc Fe (space group Im-3m), so dissolving it gives off heat. That is for the growth of the host that favours the solute most, with a chemical potential, counted from the element at 0 K, of −0.46 eV for Hg, in equilibrium with elemental Se. The heat would be 2.29 eV on Se, in the growth that favours each. So those differences needn't be site preferences. The Fe prefers the site of Hg to that of Se by 3.13 eV where the host is grown poorest in Hg, and the site of Hg to that of Se by 2.22 eV where it is poorest in Se. At saturation the heat on Hg is 0.39 eV, with chemical potentials, counted from the elements at 0 K, of −0.32 eV for Fe and 0.00 eV for Hg, in equilibrium with elemental Hg and solid Fe₄Se₅ from our own calculations. That heat depends on how stable solid Fe₄Se₅ really is, for which only a predicted structure was used. The higher the heat at saturation, the less dissolves. r²SCAN puts the magnetic metal Fe too low in energy beside many of its compounds, so a heat that is counted from it may be some tenths of an eV too high, above all where the solute loses its moment.", "With the Fe on Hg, relaxing moves the nearest atoms: 4 Se by 0.20 Å inwards. The Fe stays on the site, and as nearest neighbours has 4 Se at 2.46 Å. By the cell's stress and the host's bulk modulus, each atom of Fe would shrink the crystal by 14.0 Å³, or 48% of a mean atom's volume. For the fixed cell's strain, 0.01 eV has been taken off its energy there. The Fe has a moment of 3.40 μB. A real solute's may fluctuate or be screened, which this calculation can't show, and its size and heat depend on it. The cell has a net moment of 4.10 μB, along the solute's.", "With the Fe on Se, a check fails. Of the 37 atoms over 5.1 Å away, it moves 5 by more than the 0.5 Å that is allowed. The largest such move is Hg's 0.99 Å, so the supercell may be too small for it, or the crystal unstable. That bears only on a much dearer site's figure.", "No site between the atoms was calculated. Each cell was relaxed again after the Fe had been pushed 0.3 Å off its place, so that no symmetry could hold it. That lowered the cell's energy by 0.12 eV for the lone Fe on Hg and 1.08 eV for the lone Fe on Se, and the results above are for those forms. A lower form may still have been missed. Zero-point motion and the entropy of vibrations are left out.", "Only the neutral solute was calculated. The host's bands only touch or overlap slightly, so the real crystal may have a gap, and a charged solute may then cost less.", "The remaining notes are on the crystal's structure and ground state.", "The crystal lies 24 meV per atom above another structure of this formula, one from the Materials Project in space group P3_221.", "The ground state's bands, in r²SCAN+rVV10, touch or overlap only slightly, and that functional can close a real gap."]}, "run_times": {"this_property": ["Choice of a supercell: 4 s on 16 vCPUs (AMD EPYC).", "r²SCAN+rVV10 single point, 3 runs (2 atoms, 15×15×15 k-mesh): 6 s each on 4 vCPUs (AMD EPYC), summing to 18 s.", "r²SCAN+rVV10 single point, 9 runs (54 atoms): from 34 s (2×2×2 k-mesh, spin-polarised) to 16 min (5×5×5 k-mesh, spin-polarised) on 16 vCPUs (AMD EPYC), summing to 46 min.", "r²SCAN+rVV10 relaxation in a fixed cell, 9 runs (54 atoms, 2×2×2 k-mesh): from 21 s (3 steps) to 9.8 min (spin-polarised, 18 steps) on 16 vCPUs (AMD EPYC), summing to 18 min.", "r²SCAN+rVV10 single point (54 atoms, 5×5×5 k-mesh, spin-polarised): 14 min on 16 vCPUs (AMD EPYC).", "r²SCAN+rVV10 relaxation in a fixed cell (54 atoms, 2×2×2 k-mesh, spin-polarised, 5 steps): 8.3 min on 16 vCPUs (AMD EPYC).", "Together these used 23 vCPU-hours.", "Its runs, timed or not, include those on the perfect crystal, but not any shared ones behind its elements' energies and its competing phases."]}}